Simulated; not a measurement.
{"formula": "V5O9", "space_group": "P-1", "property": "relaxed structure and formation energy", "method": {"name": "r²SCAN", "program": "dft", "known_error": "On oxides and halides in our tests, it missed measured formation enthalpies by 0.07 eV per atom and volumes by 1% on average. Its competing phases and elements may have used any of our builds. Put on one zero, their energies agreed within 0.13 meV per atom in nine of ten, but about one magnetic run in fifty ended in another state."}, "notes": ["A learned potential took the relaxation's first steps, and DFT finished it. No distortion of lower symmetry was looked for, except any that an order of spins or orbitals brings, so the crystal may be unstable against one.", "The hull is built from a list of measured and predicted phases of these elements, in the same method. Most of those were relaxed by a learned potential and then loosely by DFT, which in a few left the potential's cell as it was.", "In our tests the cohesive energies of 22 transition metals missed by 0.4 eV per atom on average, and a compound carries its elements' errors in proportion.", "The states at the Fermi level are averaged over about 0.1 eV.", "A label such as V1 counts that element's sites, in the structure's order.", "The formation energy is relative to bcc V and O₂ molecules.", "Our list of phases has no other structure of this formula, so none was compared.", "Without a U, r²SCAN can turn an insulating oxide or halide with moments into a metal.", "r²SCAN can give a metal moments that are too large, or that the real one lacks, and can choose the wrong order."], "values": {"formation_energy_eV_per_atom": -2.67, "energy_above_hull_meV_per_atom": 0, "cohesive_energy_eV_per_atom": 6.16, "band_gap_eV": 0.0, "states_at_fermi_level_per_eV_per_atom": 0.27, "unenhanced_sommerfeld_coefficient_mJ_per_K2_per_mol_of_atoms": 0.63, "density_g_per_cm3": 4.74, "volume_Å3_per_atom": 9.97, "magnetic_order": "ferromagnetic", "kind_of_order_is_decided_in_this_method": true, "net_moment_μB_per_formula_unit": 7.0, "dimensions_of_bonding": 3, "is_polar": false, "nearest_neighbours_Å": {"V–O": 1.75}, "neighbours": {"V1, V2, V3, V4, V5 and V6": "6 O at 1.75 to 2.14 Å [VO₆ octahedron, uneven bonds, angles 76 to 108°]", "O1, O2, O3, O5 and O7": "3 V at 1.75 to 2.10 Å", "O4": "3 V (1 at 1.86, 1 at 1.89 and 1 at 1.96 Å)", "O6 and O8": "4 V at 1.96 to 2.14 Å", "O9": "4 V at 1.96 to 2.12 Å"}, "shortest_distances_of_other_pairs_Å": {"V–V": 2.77}, "lowest_mixture_of_other_formulas": [{"formula": "V6O11", "space_group": "P-1", "share_of_atoms": 0.607, "formation_energy_eV_per_atom": -2.664, "structure_is_from": "the Materials Project"}, {"formula": "V4O7", "space_group": "P-1", "share_of_atoms": 0.393, "formation_energy_eV_per_atom": -2.674, "structure_is_from": "the Materials Project"}], "energy_above_that_mixture_meV_per_atom": -1}, "measured": ["Measured at an unlisted temperature: a = 5.472 Å, b = 7.002 Å, c = 8.352 Å, α = 69.50°, β = 75.09° and γ = 71.01° (Journal of Solid State Chemistry, 1991; COD 1008536). The relaxed volume is 0.2% smaller. In the measured cell, the relaxed fractional coordinates put every atom within 0.04 Å of its measured place.", "The measured enthalpy of formation is −2.512 eV per atom, at 298 K, taken here to be of the form with space group P-1 (quoted by Yang et al., Calphad: Computer Coupling of Phase Diagrams and Thermochemistry, 2015).", "A measured enthalpy of formation is usually for about 298 K, and from the elements in their standard states. It includes zero-point motion and the heat that the compound and its elements take up from 0 K, which a calculated formation energy leaves out.", "Measured: band gap 0.2 eV.", "Measured: formation enthalpy -3380.4 kJ/mol (298 K).", "Measured: formation enthalpy -3393 kJ/mol (powder, 298.15 K, combustion calorimetry).", "Measured: volume 10.00 Å³/atom (diffraction).", "Measured: volume 9.99 Å³/atom (diffraction)."], "structure": {"cell": {"a": 5.484, "b": 6.984, "c": 8.365, "alpha": 69.44, "beta": 74.99, "gamma": 70.58}, "sites": [["V", "1a", 0, 0, 0], ["V", "1c", 0, 0.5, 0], ["V", "2i", 0.2769, 0.1786, 0.5766], ["V", "2i", 0.28, 0.677, 0.5785], ["V", "2i", 0.3424, 0.666, 0.2016], ["V", "2i", 0.3502, 0.1569, 0.205], ["O", "2i", 0.0274, 0.6863, 0.7593], ["O", "2i", 0.059, 0.705, 0.419], ["O", "2i", 0.0894, 0.6921, 0.0788], ["O", "2i", 0.2581, 0.9654, 0.1393], ["O", "2i", 0.2853, 0.9918, 0.7999], ["O", "2i", 0.312, 0.9694, 0.46], ["O", "2i", 0.375, 0.3478, 0.9779], ["O", "2i", 0.4068, 0.3507, 0.3234], ["O", "2i", 0.4198, 0.3656, 0.6337]], "relaxed_in": "r²SCAN", "before_relaxation": {"source": "a calculated one from the Materials Project", "space_group": "P1", "cell": {"a": 5.629, "b": 7.11, "c": 8.581, "alpha": 69.8, "beta": 74.46, "gamma": 70.96}, "sites": [["V", "1a", 0, 0, 0], ["V", "1a", 0.0053, 0.4918, 0.0104], ["V", "1a", 0.2726, 0.1773, 0.5779], ["V", "1a", 0.2831, 0.6712, 0.5862], ["V", "1a", 0.5541, 0.8552, 0.1594], ["V", "1a", 0.5627, 0.3509, 0.1572], ["V", "1a", 0.6211, 0.3467, 0.7811], ["V", "1a", 0.6405, 0.8274, 0.7967], ["V", "1a", 0.9184, 0.016, 0.3846], ["V", "1a", 0.9338, 0.5262, 0.3733], ["O", "1a", 0.0008, 0.6825, 0.7871], ["O", "1a", 0.026, 0.7141, 0.444], ["O", "1a", 0.1876, 0.9805, 0.4981], ["O", "1a", 0.2212, 0.9678, 0.161], ["O", "1a", 0.2516, 0.9847, 0.8282], ["O", "1a", 0.2842, 0.374, 0.3412], ["O", "1a", 0.3351, 0.3791, 0.998], ["O", "1a", 0.3746, 0.3578, 0.6657], ["O", "1a", 0.5445, 0.6342, 0.7262], ["O", "1a", 0.5782, 0.659, 0.3801], ["O", "1a", 0.6012, 0.6418, 0.0457], ["O", "1a", 0.6541, 0.0253, 0.5536], ["O", "1a", 0.6891, 0.0285, 0.9104], ["O", "1a", 0.7057, 0.0374, 0.2138], ["O", "1a", 0.8609, 0.308, 0.9476], ["O", "1a", 0.8795, 0.3234, 0.2574], ["O", "1a", 0.8979, 0.335, 0.5981], ["O", "1a", 0.965, 0.7103, 0.1225]]}}, "notes_on_the_results": {"notes": ["The crystal's relaxation began in space group P1 with 28 atoms in the primitive cell, and ended within 0.03 Å of the higher symmetry of space group P-1.", "Through their 6 O, V1 and V2 each share edges with 2 V, and corners with 8 V (V–O–V 126 to 136°). Through their 6 O, V3 and V4 each share a face with 1 V, edges with 3 V, and corners with 7 V (V–O–V 125 to 137°). Through their 6 O, V5 and V6 each share edges with 3 V, and corners with 8 V (V–O–V 119 to 137°).", "The relaxed crystal is itself among the listed phases, and the Materials Project or the COD lists a sample in its space group."]}, "run_times": {"relaxation_and_ground_state": ["The learned potential PET-OMat, first guess at the structure, which DFT may not use (28 atoms): 16 s on 4 vCPUs (AMD EPYC).", "r²SCAN single point, 52 runs: from 15 s (28 atoms, 100 k-points, spin-polarised, light settings) to 3.7 min (56 atoms, 60 k-points, spin-polarised, light settings) on 16 vCPUs, summing to 44 min.", "r²SCAN relaxation, 10 runs (spin-polarised): from 2.9 min (56 atoms, 189 k-points, 2 steps) to 14 min (56 atoms, 80 k-points, 14 steps) on 16 vCPUs, summing to 76 min.", "r²SCAN single point with band energies, 3 runs (28 atoms, 378 k-points, spin-polarised): from 99 s (bands at 37 k-points) to 5.2 min (bands at 202 k-points) on 16 vCPUs, summing to 9.1 min.", "Together these used 35 vCPU-hours."]}}